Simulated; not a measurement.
{"formula": "Tl5PaSe5", "space_group": "C2/m", "property": "electric field gradients and quadrupole couplings", "method": {"name": "r²SCAN+rVV10", "program": "dft", "known_error": "In our tests on 74 crystals, 83 quadrupole couplings of various elements lay typically 10% from the measured ones, and within 25% four times in five, though small ones can be far off."}, "notes": ["The gradients are for atoms at rest. Vzz is the tensor's principal value of largest size. A site's number counts its element's sites in the structure's order. The gradients are calculated with harder PAW data than usual, which can change the gradients at elements other than Pa by about a tenth.", "Spin–orbit coupling is left out, which can move the gradients at and beside Tl and Pa. In our tests it moved some heavy elements' by next to nothing, and Bi's in Bi₂Se₃ by over half.", "The remaining notes are on the crystal's structure and ground state.", "Few compounds of Pa have been made, so a missing competing phase is likelier than usual.", "Without spin–orbit coupling, a narrow gap in r²SCAN+rVV10 of a compound of Sb, Te, Hg or Tl can be too wide as well as too narrow.", "With spin–orbit coupling a gap in r²SCAN+rVV10 is usually too narrow, so it needn't be nearer the real one than the gap without."], "caution": "Some of these results are doubtful; see the notes after them.", "values": {"sites": {"Tl1": {"Vzz_1e21_V_per_m2": -25.9, "asymmetry": 0.98}, "Tl2": {"Vzz_1e21_V_per_m2": 13.3, "asymmetry": 0.33}, "Tl3": {"Vzz_1e21_V_per_m2": 10.2, "asymmetry": 0.14}, "Pa": {"Vzz_1e21_V_per_m2": 34.8, "asymmetry": 0.25, "Vzz_axis": "along b (towards a neighbouring Se)"}, "Se1": {"Vzz_1e21_V_per_m2": 1.61, "asymmetry": 0.38}, "Se2": {"Vzz_1e21_V_per_m2": -8.34, "asymmetry": 0.42}, "Se3": {"Vzz_1e21_V_per_m2": -5.51, "asymmetry": 0.56}}}, "structure": {"cell": {"a": 14, "b": 6, "c": 9.122, "beta": 113.51}, "sites": [["Tl", "2a", 0, 0, 0], ["Tl", "4i", 0.2976, 0, 0.1908], ["Tl", "4i", 0.3548, 0, 0.7101], ["Pa", "2c", 0, 0, 0.5], ["Se", "2d", 0, 0.5, 0.5], ["Se", "4i", 0.1415, 0, 0.8059], ["Se", "4i", 0.1596, 0, 0.3975]], "relaxed_in": "r²SCAN+rVV10", "starting_structure": "a calculated one from the Open Quantum Materials Database"}, "ground_state": {"method": "r²SCAN+rVV10", "program": "dft", "energy_above_hull_meV_per_atom": 33, "magnetic_order": "none"}, "notes_on_the_results": {"notes": ["Where the asymmetry is near 1, Vzz's sign and axis say little."]}, "run_times": {"this_property": ["r²SCAN+rVV10 single point with electric field gradients (11 atoms, 108 k-points, 800 eV cutoff): 51 s on 16 vCPUs (Intel Xeon)."]}}